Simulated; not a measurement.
{"formula": "HfO2", "space_group": "P2_1/c", "property": "an insulator's gap by self-consistent GW, with excitons in the screening", "method": {"name": "QSGW with the vertex, starting from the crystal as relaxed in r²SCAN", "program": "VASP 6.6.1; our DFT code", "as_run": ["QSGW with the vertex, by VASP on top of our DFT code's G₀W₀, on the structure that r²SCAN relaxed in our DFT code, without spin–orbit coupling or phonons. Starting from HSE06, the levels and orbitals are iterated in both G and the screening, first plainly and then with the attraction between electrons and holes in the screening."], "by_quantity": ["band gap, least direct gap: QSGW with the vertex"], "in_general": "Quasiparticle self-consistent GW, with a vertex that adds the attraction between electrons and holes to its screening, and so removes most of plain QSGW's excess. A like method missed measured gaps by 0.3 eV on average over 101 crystals (Großmann and colleagues, 2025). Spin–orbit coupling and phonons, which both narrow gaps, are left out. Our DFT code calculates the first step and VASP the further cycles. Our own scripts extrapolate the first step in plane waves and k-points, add the cycles' change, corrected for their coarse mesh, and interpolate onto denser bands.", "caveats": ["The vertex's step is from 8 k-points, with 32 filled bands and 39 empty ones. The numerical error is about ±0.26 eV, its largest part from the vertex's bands and cycles."]}, "notes": ["QSGW with the vertex, by VASP on top of our DFT code's G₀W₀, on the structure that r²SCAN relaxed in our DFT code, without spin–orbit coupling or phonons. Starting from HSE06, the levels and orbitals are iterated in both G and the screening, first plainly and then with the attraction between electrons and holes in the screening.", "The attraction between electrons and holes makes the electrons screen more strongly, and that is what narrows the gap."], "values": {"band_gap_by_QSGW_with_the_vertex_in_eV": 6.93, "least_direct_gap_by_QSGW_with_the_vertex_in_eV": 7.01}, "structure": {"cell": {"a": 5.114, "b": 5.181, "c": 5.296, "beta": 99.49}, "sites": [["Hf", "4e", 0.2238, 0.0419, 0.2919], ["O", "4e", 0.0521, 0.7424, 0.5214], ["O", "4e", 0.4302, 0.1665, 0.6558]], "relaxed_in": "r²SCAN", "starting_structure": "a measured one from the Crystallography Open Database"}, "notes_on_the_results": {"notes": ["Band gap by QSGW with the vertex: 6.93 eV, indirect, from Γ to the zone-boundary point k = (0.5, 0, 0). The least direct gap is 7.01 eV, at the zone-boundary point k = (0.5, 0, 0). Other k-points, in another valley or along a flat band, lie so near an edge in energy that whether the gap is direct is too close to tell. Here k is in the reciprocal axes of the conventional cell.", "Between the two edge states HSE06 gives a gap of 5.68 eV, one step of GW from it gives 6.60, QSGW gives 7.41 and QSGW with the vertex gives 6.93."], "on_the_method": {"uncertainty_of_the_calculation": {"band gap": "0.26 eV"}}}, "run_times": {"this_calculation": ["Our DFT code, G₀W₀@HSE06 quasiparticle energies with their ground state, 2 runs (12 atoms, 390 bands, 100 eV screening cutoff): 8.9 min (3×3×3 k-mesh) and 41 min (54 k-points) on 16 vCPUs (Intel Xeon).", "Our DFT code, G₀W₀@r²SCAN quasiparticle energies with their ground state, 4 runs (12 atoms, 4 k-points): from 44 s (390 bands, 100 eV screening cutoff) to 15 min (1,394 bands, 260 eV screening cutoff) on 4 vCPUs (Intel Xeon), summing to 22 min.", "Our DFT code, r²SCAN single point with band energies, 2 runs (12 atoms, 72 k-points): 11 s (bands at 18 k-points) and 12 s (bands at 3 k-points) on 4 vCPUs (Intel Xeon)."]}}